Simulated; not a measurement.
{"formula": "Zr6AuAl", "space_group": "P4/mmm", "property": "Mössbauer parameters", "of": {"nucleus": "197Au"}, "method": {"name": "r²SCAN", "program": "dft", "known_error": "Those of linear gold(I) were 11 to 38% too small, and those of square-planar gold(III) up to 1.9 mm/s off, most of all where the measured one is near zero."}, "notes": ["Spin–orbit coupling is left out, which can move the gradients at and beside Au. In our tests it moved some heavy elements' by next to nothing, and Bi's in Bi₂Se₃ by over half.", "The line was fitted to shifts from −1.47 to +2.45 mm/s, so one outside that range may be further off."], "structure": {"cell": {"a": 4.357, "c": 8.812}, "sites": [["Zr", "1a", 0, 0, 0], ["Zr", "1b", 0, 0, 0.5], ["Zr", "4i", 0, 0.5, 0.2528], ["Au", "1c", 0.5, 0.5, 0], ["Al", "1d", 0.5, 0.5, 0.5]], "relaxed_in": "r²SCAN", "starting_structure": "a calculated one from the Alexandria database"}, "values": {"sites": {"Au": {"isomer_shift_mm_per_s": null, "quadrupole_splitting_mm_per_s": 0.11, "Vzz_1e21_V_per_m2": 1.02, "asymmetry": 0, "Vzz_axis": "along c"}}}, "ground_state": {"method": "r²SCAN", "program": "dft", "energy_above_hull_meV_per_atom": 47, "magnetic_order": "none"}, "notes_on_the_results": {"notes": ["The parameters are for atoms at rest. Velocities are for the γ ray of 77.3 keV. The splitting has the sign of eQVzz, for the ground level's tabulated quadrupole moment Q of +547 mb (Stone, IAEA, INDC(NDS)-0833, 2021).", "At Au the isomer shift comes out as +4.30 mm/s.", "At Au, a coarser mesh of k-points changes the quadrupole splitting by 0.01 mm/s.", "By Löwdin's projections in the DFT code, Au's d orbitals hold 9.50 electrons, and dxy + dx²−y² − (dxz + dyz)/2 − dz² is −0.02, with z along the axis of Vzz. These counts move charge from anions to cations, so they compare only between sites with like neighbours, and to about 0.03 electron. A positive imbalance makes Vzz more positive, but uneven p orbitals, which aren't counted, often outweigh it.", "The isomer shift is against a source in Pt, from the density at the nucleus by a straight line that is fitted to the measured shifts of 12 sites. It misses those by nearly a fifth of their range, so the shift isn't given as a value."]}, "run_times": {"this_property": ["r²SCAN single point with electric field gradients (8 atoms, 2,366 k-points): 60 s on 4 vCPUs (Intel Xeon).", "r²SCAN single point with electric field gradients on a coarser k-mesh as a check (8 atoms, 1,152 k-points): 68 s on 4 vCPUs (Intel Xeon).", "r²SCAN single point (8 atoms, 512 k-points): 17 s on 4 vCPUs (AMD EPYC).", "Together these used 9.7 vCPU-minutes."]}}